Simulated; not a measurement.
{"formula": "KPb2Br5", "space_group": "I4/mcm", "property": "Seebeck coefficient against doping and temperature", "of": {"carriers": "holes"}, "method": {"name": "Boltzmann equation at a constant relaxation time, on r²SCAN's bands with spin–orbit coupling and without rVV10", "program": "The DFT code and BoltzTraP2 26.3.1", "known_error": "In our only tests with gaps over 1 eV in r²SCAN, on three oxides and TiCoSb, whose gaps reach 2.2 eV, it fell short of all 14 measured coefficients, typically by a third."}, "notes": ["BoltzTraP2 interpolated the bands from 134 k-points that symmetry leaves distinct, and misses further points near the edges by about 1 meV.", "Each mass is that of one parabolic band with as many holes and the same conductivity or Seebeck coefficient.", "The values without an axis are for grains of all orientations side by side.", "While one sign of carrier conducts, the coefficient depends on how the relaxation time changes with energy, and not on its length. The second set of values has scattering in proportion to the density of states, which in doped crystals missed measurements by more, nearly always falling short, and sometimes had the wrong sign.", "Doping only moves the Fermi level in the static crystal's bands, which is crude at 10²¹ per cm³. Phonon drag and polarons are left out, and whether the crystal can be so doped or so heated isn't calculated.", "The remaining notes are on the crystal's structure and ground state.", "Without spin–orbit coupling, the gap in r²SCAN+rVV10 of a halide of Tl or Pb is typically about 10% too narrow.", "With spin–orbit coupling a gap in r²SCAN+rVV10 is usually too narrow, so it needn't be nearer the real one than the gap without."], "caution": "Some of these results are doubtful; see the notes after them.", "values": {"net_doping_per_cm3": [1e+18, 1e+19, 1e+20, 1e+21], "seebeck_coefficient_microvolt_per_K": {"300 K": [714, 516, 320, 134], "600 K": [771, 573, 374, 174], "900 K": [792, 593, 394, 192]}, "seebeck_coefficient_with_scattering_by_density_of_states_microvolt_per_K": {"300 K": [682, 484, 292, 133], "600 K": [770, 572, 375, 182], "900 K": [796, 597, 399, 198]}, "seebeck_coefficient_by_axis_microvolt_per_K": {"a": {"300 K": [718, 520, 324, 139], "600 K": [774, 575, 377, 175], "900 K": [791, 593, 394, 190]}, "c": {"300 K": [706, 508, 310, 122], "600 K": [766, 568, 370, 172], "900 K": [793, 595, 396, 196]}}, "conductivity_over_relaxation_time_1e18_per_ohm_m_s": {"300 K": [0.011, 0.11, 1.1, 9.7], "600 K": [0.0095, 0.095, 0.94, 9.1], "900 K": [0.0085, 0.085, 0.85, 8.1]}, "conductivity_over_relaxation_time_by_axis_1e18_per_ohm_m_s": {"a": {"300 K": [0.011, 0.11, 1.1, 10], "600 K": [0.0099, 0.099, 0.98, 9.5], "900 K": [0.0089, 0.089, 0.88, 8.5]}, "c": {"300 K": [0.011, 0.11, 1.0, 9.0], "600 K": [0.0087, 0.087, 0.87, 8.1], "900 K": [0.0078, 0.078, 0.77, 7.3]}}, "fermi_level_below_the_valence_band_top_eV": {"300 K": [-0.15, -0.09, -0.03, 0.05], "600 K": [-0.36, -0.24, -0.12, 0.02], "900 K": [-0.57, -0.4, -0.21, -0.02]}, "conductivity_mass_in_electron_masses": {"300 K": [2.6, 2.6, 2.7, 2.9], "600 K": [3.0, 3.0, 3.0, 3.1], "900 K": [3.3, 3.3, 3.3, 3.5]}, "seebeck_mass_in_electron_masses": {"300 K": [5.5, 5.5, 5.5, 5.2], "600 K": [4.3, 4.3, 4.3, 3.8], "900 K": [3.4, 3.4, 3.3, 3.0]}, "highest_power_factor_over_relaxation_time_1e10_W_per_m_K2_s": {"300 K": 18, "600 K": 28, "900 K": 30}, "doping_at_that_power_factor_per_cm3": {"300 K": 7e+20, "600 K": 9e+20, "900 K": 1e+21}, "seebeck_coefficient_at_that_power_factor_microvolt_per_K": {"300 K": 163, "600 K": 185, "900 K": 192}, "gap_of_these_bands_eV": 2.73}, "structure": {"cell": {"a": 8.353, "c": 14.127}, "sites": [["K", "4a", 0, 0, 0.25], ["Pb", "8h", 0.1622, 0.6622, 0], ["Br", "4c", 0, 0, 0], ["Br", "16l", 0.156, 0.656, 0.3596]], "relaxed_in": "r²SCAN+rVV10", "starting_structure": "a calculated one from the Materials Cloud three-dimensional crystals database, as copied in the data set Massive Atomic Diversity"}, "ground_state": {"method": "r²SCAN+rVV10", "program": "dft", "energy_above_hull_meV_per_atom": 0, "magnetic_order": "none"}, "notes_on_the_results": {"notes": ["The bands have a gap of 2.73 eV, against a gap of 3.34 eV without spin–orbit coupling.", "Within 0.3 eV of their top, the valence bands have maxima at a point near k = (0.57, 0, 0) (4 valleys). Here k is in the reciprocal axes of the conventional cell. Valleys with a barrier of under 15 meV between them count as one.", "The highest power factor is sought among the dopings of 10¹⁷ to 10²¹ per cm³ that give the coefficient the carriers' own sign, and leave the Fermi level within 0.5 eV of the gap. At 900 K it is still rising at one of those limits."]}, "run_times": {"this_property": ["r²SCAN single point, 2 runs (16 atoms): 9 s (3×3×3 k-mesh) and 13 s (75 k-points) on 4 vCPUs (AMD EPYC).", "r²SCAN single point with band energies, 3 runs (16 atoms, 3×3×3 k-mesh): from 7 s (bands at 26 k-points) to 11 s (bands at 38 k-points) on 16 vCPUs (AMD EPYC), summing to 26 s.", "r²SCAN+SOC single point with band energies, 3 runs (16 atoms, 3×3×3 k-mesh): from 13 s (bands at 12 k-points) to 55 s (bands at 81 k-points) on 16 vCPUs (AMD EPYC), summing to 2.0 min.", "BoltzTraP2, band interpolation and Boltzmann transport (16 atoms, 18 bands, 134 irreducible k-points): 4 s on 4 vCPUs (Intel Xeon).", "BoltzTraP2, band interpolation and search for valleys (16 atoms, 18 bands, 134 irreducible k-points): 2 s on 4 vCPUs (Intel Xeon).", "Together these used 40 vCPU-minutes."]}}